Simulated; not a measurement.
{"series": "Sn on Al's site in Al2O3, at each charge, as a scatterer of heat", "what_changes": "the charge", "about": "These values are gathered from the members' own records, and the series may have further members that aren't given here. A pair of members is compared in the methods that have both. The methods disagree on it if two put it in opposite orders, each by more than any stated margin, and it's otherwise too close to tell if one is within that margin. Signs are counted likewise. A percentage is null where the mean size is within the margin. Agreement between methods doesn't show that they're right.", "quantities": [{"quantity": "the thermal resistivity that 1e20 defects per cm³ add at 300 K, in m K/kW", "methods_and_checks": ["Each value is from VASP's force constants in that method, our T-matrix for one defect, and phono3py's Boltzmann equation, with our own sum over the three lowest branches. HSE06 and PBEsol take part of their force constants from r²SCAN, so the three aren't independent. Scattering by free carriers is left out, and for dopants that give them the measured added resistivity is typically four times r²SCAN's. For other impurities r²SCAN's is typically off by a factor of 1.6, either way. Both missed our pass mark of 1.5. Defects nearly always lower the conductivity, so the tally of signs says little here."], "members": [{"member": "a charge of +1", "r²SCAN": 8.8, "HSE06": 8.85, "PBEsol": 9.17}, {"member": "a charge of −1", "r²SCAN": 12.4, "HSE06": 12.6, "PBEsol": 12.8}], "agreement": {"all methods": {"on_each_member's_sign": {"agree": 2, "disagree": 0}, "on_each_pair's_order": {"agree": 1, "disagree": 0}}, "HSE06 against r²SCAN": {"on_each_member's_sign": {"agree": 2, "disagree": 0}, "on_each_pair's_order": {"agree": 1, "disagree": 0}, "mean_difference": 0.125, "mean_absolute_difference_as_percent_of_the_mean_size": 1.2, "mean_absolute_difference_in_changes_between_members_as_percent_of_their_mean_size": 4.2}, "PBEsol against r²SCAN": {"on_each_member's_sign": {"agree": 2, "disagree": 0}, "on_each_pair's_order": {"agree": 1, "disagree": 0}, "mean_difference": 0.385, "mean_absolute_difference_as_percent_of_the_mean_size": 3.6, "mean_absolute_difference_in_changes_between_members_as_percent_of_their_mean_size": 0.8}}}, {"quantity": "the fall in the conductivity, as a mean over directions, at 300 K with 1e20 defects per cm³, in per cent", "methods_and_checks": ["Each value is from VASP's force constants in that method, our T-matrix for one defect, and phono3py's Boltzmann equation, with our own sum over the three lowest branches. HSE06 and PBEsol take part of their force constants from r²SCAN, so the three aren't independent. Scattering by free carriers is left out, and for dopants that give them the measured added resistivity is typically four times r²SCAN's. For other impurities r²SCAN's is typically off by a factor of 1.6, either way. Both missed our pass mark of 1.5. Defects nearly always lower the conductivity, so the tally of signs says little here."], "members": [{"member": "a charge of +1", "r²SCAN": 25.5, "HSE06": 24.5, "PBEsol": 24.8}, {"member": "a charge of −1", "r²SCAN": 32.4, "HSE06": 31.6, "PBEsol": 31.4}], "agreement": {"margin": 1.0, "all methods": {"on_each_member's_sign": {"agree": 2, "disagree": 0}, "on_each_pair's_order": {"agree": 1, "disagree": 0}}, "HSE06 against r²SCAN": {"on_each_member's_sign": {"agree": 2, "disagree": 0}, "on_each_pair's_order": {"agree": 1, "disagree": 0}, "mean_difference": -0.9, "mean_absolute_difference_as_percent_of_the_mean_size": 3.1, "mean_absolute_difference_in_changes_between_members_as_percent_of_their_mean_size": 2.9}, "PBEsol against r²SCAN": {"on_each_member's_sign": {"agree": 2, "disagree": 0}, "on_each_pair's_order": {"agree": 1, "disagree": 0}, "mean_difference": -0.85, "mean_absolute_difference_as_percent_of_the_mean_size": 2.9, "mean_absolute_difference_in_changes_between_members_as_percent_of_their_mean_size": 4.3}}}, {"quantity": "the guest's mean stiffness against being moved alone, as a change in per cent from that of the atom that it replaces", "methods_and_checks": ["Each value is from VASP's force constants in that method, our T-matrix for one defect, and phono3py's Boltzmann equation, with our own sum over the three lowest branches. HSE06 and PBEsol take part of their force constants from r²SCAN, so the three aren't independent. Scattering by free carriers is left out, and for dopants that give them the measured added resistivity is typically four times r²SCAN's. For other impurities r²SCAN's is typically off by a factor of 1.6, either way. Both missed our pass mark of 1.5."], "members": [{"member": "a charge of +1", "r²SCAN": 65.0, "HSE06": 66.0, "PBEsol": 60.0}, {"member": "a charge of −1", "r²SCAN": -20.0, "HSE06": -20.0, "PBEsol": -19.0}], "agreement": {"margin": 2.0, "all methods": {"on_each_member's_sign": {"agree": 2, "disagree": 0}, "on_each_pair's_order": {"agree": 1, "disagree": 0}}, "HSE06 against r²SCAN": {"on_each_member's_sign": {"agree": 2, "disagree": 0}, "on_each_pair's_order": {"agree": 1, "disagree": 0}, "mean_difference": 0.5, "mean_absolute_difference_as_percent_of_the_mean_size": 1.2, "mean_absolute_difference_in_changes_between_members_as_percent_of_their_mean_size": 1.2}, "PBEsol against r²SCAN": {"on_each_member's_sign": {"agree": 2, "disagree": 0}, "on_each_pair's_order": {"agree": 1, "disagree": 0}, "mean_difference": -2.0, "mean_absolute_difference_as_percent_of_the_mean_size": 7.1, "mean_absolute_difference_in_changes_between_members_as_percent_of_their_mean_size": 7.1}}}]}